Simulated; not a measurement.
{"formula": "YHfIn", "space_group": "P4/nmm", "property": "Bader charges", "method": {"name": "r²SCAN, with Bader's analysis of the density", "program": "our DFT code", "known_error": "In our tests on over 100 crystals, our DFT code's and VASP's mean charges of an element differed by 0.01 e in the median, and by about 0.3 e at most, in perchlorates, where our DFT code's match a calculation with all the electrons."}, "notes": ["A Bader charge is not an oxidation state: in a salt it's usually smaller, and in an alloy it also counts how the atoms share the space.", "Our own script averages the atoms' charges, and gives any maximum of the density on a bond between two like atoms of a non-metal or metalloid to those atoms.", "Electrons between the atoms, as in an electride, count as an atom's unless the density has a maximum there.", "The values leave out spin–orbit coupling."], "caution": "The crystal's structure or ground state is in some doubt; see the notes after the results.", "structure": {"origin_choice": 2, "cell": {"a": 4.375, "c": 8.239}, "sites": [["Y", "2c", 0.25, 0.25, 0.3389], ["Hf", "2a", 0.75, 0.25, 0], ["In", "2c", 0.25, 0.25, 0.738]], "relaxed_in": "r²SCAN", "starting_structure": "a calculated one from the Alexandria database"}, "values": {"mean_charges_e": {"Y": 1.57, "Hf": 0.37, "In": -1.94}, "mean_basin_volumes_Å3": {"Y": 18.5, "Hf": 22.6, "In": 37.7}}, "ground_state": {"method": "r²SCAN", "program": "our DFT code", "energy_above_hull_meV_per_atom": 72, "magnetic_order": "antiferromagnetic"}, "notes_on_the_results": {"notes": ["The remaining notes are on the crystal's structure and ground state.", "DFT often gives a metal weak moments that the real one lacks, so this one's may not be real."]}, "run_times": {"this_property": ["Our DFT code, r²SCAN single point with Bader charges, 2 runs (12 atoms, 288 k-points, spin-polarised): 2.5 to 6.3 min each on 16 vCPUs."]}}